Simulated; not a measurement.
{"formula": "NiMnTeS", "space_group": "R3m", "property": "lattice thermal conductivity", "of": {"temperature_K": 600}, "method": {"name": "the phonons' Boltzmann equation with three-phonon, four-phonon and isotope scattering but none by electrons or spins, and wave-like tunnelling between branches, on forces from r²SCAN+rVV10", "program": "The DFT code, phono3py 4.13 and FourPhonon 1.3, with our own scripts for the force constants", "known_error": "In our tests near 300 K, some in PBEsol, crystals that were too anharmonic for this method or had imaginary modes came out at 0.3 to 4 times the measured value."}, "notes": ["The crystal is taken as perfectly ordered, and any mixing of its elements on one kind of site, as in a solid solution, would usually lower the conductivity, and greatly if their masses differ widely.", "The supercells' electrons are smeared by 0.2 eV, which weakens any anomaly that comes from the Fermi surface.", "Wavevectors q are in the reciprocal axes of the conventional cell.", "The values leave out spin–orbit coupling.", "The remaining notes are on the crystal's structure and ground state.", "Without a U, r²SCAN+rVV10 can turn an insulating sulfide or selenide with moments into a metal, as r²SCAN did GaV₄S₈ in our tests, though most such metals had no gap in HSE06 either.", "r²SCAN+rVV10 can give a metal moments that are too large, or that the real one lacks, and can choose the wrong order."], "caution": "Some of these results are doubtful; see the notes after them.", "structure": {"cell": {"a": 3.881, "c": 18.917}, "sites": [["Ni", "3a", 0, 0, 0], ["Mn", "3a", 0, 0, 0.4025], ["Te", "3a", 0, 0, 0.6115], ["S", "3a", 0, 0, 0.117]], "relaxed_in": "r²SCAN+rVV10", "starting_structure": "a calculated one from the Alexandria database"}, "values": {"conductivity_W_per_m_K": null}, "ground_state": {"method": "r²SCAN+rVV10", "program": "dft", "energy_above_hull_meV_per_atom": 126, "magnetic_order": "antiferromagnetic"}, "notes_on_the_results": {"notes": ["The conductivity isn't settled, since in displacements as large as thermal motion's at 600 K the cubic forces are 34.0% of the harmonic ones, and we trust force constants of the lattice at rest only up to 30%. Its phonons' widths are on average 6.5% of their frequencies. The fitted force constants give no imaginary phonon.", "The solution itself came to 1.55 W/(m K), as a mean over directions. That and the figures below may be far off, and count as no values. In our tests, crystals that were too anharmonic mostly came out at 0.4 to 0.9 times their measured conductivities, but CuI at 4 times. The force constants were fitted to the forces in 108 randomly displaced supercells, without the long-range forces of Born charges, which need a gap.", "By direction, the solution came to 2.03 W/(m K) in the plane of a and b, and 0.57 along c. Across weak bonds the value is the least sure: in three layered crystals, other random supercells moved it by 11 to 24%, and the ratio of the best direction to the worst by up to 37%.", "The forces are those of the antiferromagnetic state that was calculated, at 0 K. Heat that the spins carry is left out, and so is their scattering of phonons. That scattering would lower the lattice's part, above all where the spins are disordered. In r²SCAN+rVV10 the crystal has no gap, or one of under 0.1 eV. Heat that electrons carry, which is most of a good metal's, is left out, and so is their scattering of phonons. In our test, InAs, InSb and black phosphorus, whose calculated gaps are under 0.1 eV, came within 13% of their measured conductivities. Cu, TiC and θ-TaN came within 15% of the lattice's part in published calculations that have that scattering, but W was 4 times as high. Al was about 2 to 3.5 times as high as published even without it. TiN, HfN, TaC and NbC, which were checked for their high values, were 4 to 9 times as high as published lattice parts.", "The heat capacity is 1.98 MJ/(m³ K). In displacements as large as classical thermal motion's, the cubic forces are 34% of the harmonic ones. The strongest bonds set that figure, which says little of a loosely held atom. Over all the modes, most of which carry little heat, the phonons' widths are on average 6.5% of their frequencies, and would be 4.3% without four-phonon scattering. Four-phonon collisions make 26% of the scattering of those that carry the heat.", "Half of the heat is carried by phonons below 35 cm⁻¹, and nine tenths below 84, in a spectrum that reaches 342 and whose widest gap runs from 275 to 331. Half is carried by free paths of over 15 nm, in modes that hold 1.3% of the heat capacity. Half is carried by phonons that are faster than 1.9 km/s, and half by those that live longer than 7.2 ps. These medians follow whichever modes still carry the heat, so more scattering can raise them. Those figures are of the mean over directions. In the worst one, half of the heat is carried by modes that hold 0.22% of the heat capacity, and the carriers' velocities have a median component that way of 1.1 km/s, and their lifetimes a median of 14 ps. In the best, those are 0.92%, 1.6 km/s and 6.2 ps.", "By frequency, in steps of 20 cm⁻¹ from zero, the shares of the heat are 15, 45, 22, 7, 6 and 2%, with 3% above 120. By branch, counted from the lowest at each wavevector, the first 6 carry 21, 33, 42, 1, 1 and 1%, and the other 6 together 1%.", "These are the 8 modes with the largest shares of the heat on this mesh of 3,249 wavevectors, each with its number of equivalent wavevectors, its frequency, speed and lifetime, and their joint share: branch 3 at q = (1/19, 0, 0), ×6, 20 cm⁻¹, 3.7 km/s, 40 ps, 6.1%; branch 3 at q = (1/19, 0, 1/3), ×6, 22 cm⁻¹, 3.1 km/s, 28 ps, 2.9%; branch 3 at q = (0, 1/19, 1/3), ×6, 23 cm⁻¹, 3.2 km/s, 26 ps, 2.9%; branch 3 at q = (1/19, 1/19, 1/3), ×12, 35 cm⁻¹, 3.4 km/s, 12 ps, 2.3%; branch 1 at q = (1/19, 0, 0), ×6, 6 cm⁻¹, 1.8 km/s, 54 ps, 1.9%; branch 2 at q = (1/19, 0, 0), ×6, 7 cm⁻¹, 1.5 km/s, 68 ps, 1.6%; branch 3 at q = (1/19, 1/19, 0), ×6, 34 cm⁻¹, 3.5 km/s, 12 ps, 1.4%; branch 2 at q = (0, 1/19, 1/3), ×6, 14 cm⁻¹, 2.0 km/s, 27 ps, 1.2%. The modes nearest Γ also stand for the longer waves that the mesh misses, so their shares, and those of the lowest frequencies, depend on the mesh. The four-phonon rates are sampled at random, so the lifetime and share of a mode that is scattered mostly that way can be far off.", "It would be 38% higher without four-phonon scattering, the same with one isotope of each element, and 5% lower by relaxation times, which treat every collision as resisting the flow. Tunnelling between modes gives 7% of it, or 0.11 W/(m K), which is left out of the shares of the heat above. Our own correction for the longest sound waves, which phono3py's mesh samples poorly, gives 8% of the conductivity. In grains of 100 nm, whose walls scatter every phonon, it is 1.24 W/(m K), or 80% as much. That includes 0.11 W/(m K) of tunnelling, which was calculated again with the walls' scattering added to the modes' widths. Of the heat in those grains, tunnelling aside, half is carried below 39 cm⁻¹ and nine tenths below 91, and the lowest three branches carry 94%. With tunnelling, the conductivity within such a grain is 1.64 W/(m K) along a, 1.64 along b and 0.44 along c. Tunnelling isn't calculated again for the mean values without four-phonon scattering and with one isotope of each element, but is held at 0.11 W/(m K).", "By the fitted force constants, the lowest optical mode at Γ is 103 cm⁻¹, moving the atoms mostly perpendicular to c, with 40% of its kinetic energy on Mn, 32% on Te and 26% on S; and the lowest mode of the waves that double the cell, at q = (0, 0, 3/2), is 20 cm⁻¹, moving the atoms mostly perpendicular to c, with 48% of its kinetic energy on Te, 22% on Ni, 20% on Mn and 11% on S. Under 40 cm⁻¹ the fit can be off by tens of cm⁻¹, and can hide a weak instability. A mode can be low because its atoms are heavy, so these shares needn't show which atom is held most loosely.", "At 600 K its phonons are strongly damped. Heat then also shifts their frequencies, which is left out, and can change the value by a third or more.", "A separate calculation of its harmonic spectrum, by frozen waves, found no imaginary mode at its own wavevectors."]}, "run_times": {"this_property": ["Drawing of randomly displaced supercells: 1 s on 4 vCPUs (AMD EPYC).", "r²SCAN+rVV10 single point, 112 runs (spin-polarised): from 26 s (32 atoms, 32 k-points) to 2.9 min (40 atoms, 28 k-points) on 16 vCPUs, summing to 2.3 h.", "phono3py and FourPhonon, phonon Boltzmann transport with three-phonon scattering and randomly sampled four-phonon processes, after a fit of force constants to given forces (4 atoms, 3,249 three-phonon q-points): 2.5 min on 16 vCPUs (AMD EPYC).", "Together these used 37 vCPU-hours."]}}